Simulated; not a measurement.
{"formula": "AlF3", "space_group": "R-3c", "property": "phonon spectrum", "method": {"name": "harmonic phonons by finite displacements in r²SCAN", "program": "The DFT code for the forces and phonopy 4.13 for the interpolation, with our own scripts for the force constants and sums", "known_error": "In our tests of r²SCAN on insulators without moments, the highest optical frequency at Γ, without any longitudinal shift, was typically 1.3% from the measured one (91 crystals) and the entropy at 298 K 1.2% (62), with nine in ten within about 6 and 4%, but one soft polar mode was 30% too low."}, "notes": ["The force constants are from frozen waves at 8 distinct wavevectors, on a superlattice that is at least 14 Å across.", "The LO–TO splitting is from Born charges and ε∞ found by perturbation theory with r²SCAN.", "The optical frequencies at Γ are without the shift of the longitudinal modes.", "The sums over the modes are given whether or not the crystal survives to each temperature, and leave out anharmonicity and thermal expansion.", "An instability between the calculated wavevectors could be missed, as could a weak one to a uniform strain.", "The Debye temperature is that of a Debye spectrum with the same mean frequency, and can lie far from the usual one, which rests on the sound waves.", "The dispersion's lines are in the reciprocal axes of the conventional cell, and run from Γ up to the wave that doubles the primitive cell. A point with * is interpolated, which is least sure for the lowest branches, and can make a real mode imaginary. At ζ = 0 the longitudinal modes have their shift for that direction.", "Wavevectors q are in the reciprocal axes of the conventional cell.", "The remaining notes are on the crystal's structure and ground state.", "The gap of a halide in r²SCAN is typically 25 to 35% too narrow, by our tests."], "structure": {"cell": {"a": 4.883, "c": 12.482}, "sites": [["Al", "6b", 0, 0, 0], ["F", "18e", 0.4134, 0, 0.25]], "relaxed_in": "r²SCAN", "starting_structure": "a measured one from the Crystallography Open Database"}, "values": {"has_imaginary_modes": false, "highest_frequency_cm-1": 805, "optical_frequencies_at_gamma_cm-1": [120, 120, 188, 242, 242, 272, 335, 347, 347, 368, 382, 382, 480, 480, 546, 546, 554, 645, 652, 652, 700], "highest_longitudinal_frequency_at_gamma_cm-1": 805, "frequencies_at_zone_boundary_cm-1": {"q = (0, 1/2, 1)": [129, 129, 134, 235, 241, 241, 244, 255, 281, 287, 295, 298, 328, 332, 385, 482, 579, 583, 621, 639, 640, 645, 646, 665], "q = (1/2, 0, 1/2)": [140, 140, 171, 171, 198, 198, 281, 281, 306, 306, 325, 325, 414, 414, 429, 429, 479, 479, 593, 593, 595, 595, 756, 756], "q = (0, 0, 3/2)": [158, 158, 158, 158, 219, 219, 296, 296, 302, 302, 302, 302, 427, 427, 427, 427, 469, 469, 593, 593, 593, 593, 763, 763]}, "dispersion_cm-1": {"(ζ, 0, 0)": {"ζ = 0": [0, 0, 0, 120, 120, 188, 242, 242, 272, 335, 347, 368, 382, 382, 426, 480, 480, 546, 554, 558, 645, 652, 700, 803], "ζ = 3/8*": [112, 128, 157, 167, 176, 224, 228, 281, 290, 315, 337, 358, 369, 383, 407, 467, 489, 517, 568, 581, 617, 633, 727, 766], "ζ = 3/4": [129, 144, 166, 181, 184, 234, 252, 262, 301, 302, 320, 338, 355, 404, 429, 449, 479, 530, 586, 592, 598, 644, 722, 756], "ζ = 9/8*": [121, 131, 160, 169, 176, 241, 249, 267, 274, 326, 329, 343, 377, 388, 410, 471, 483, 521, 562, 580, 618, 633, 731, 771], "ζ = 3/2": [129, 129, 134, 235, 241, 241, 244, 255, 281, 287, 295, 298, 328, 332, 385, 482, 579, 583, 621, 639, 640, 645, 646, 665]}, "(ζ, ζ, 0)": {"ζ = 0": [0, 0, 0, 120, 120, 188, 242, 242, 272, 335, 347, 368, 382, 382, 426, 480, 480, 546, 554, 558, 645, 652, 700, 803], "ζ = 1/6*": [90, 114, 123, 148, 158, 220, 233, 261, 290, 317, 350, 360, 368, 387, 436, 464, 467, 523, 565, 572, 621, 647, 718, 779], "ζ = 1/4": [130, 151, 158, 176, 181, 227, 240, 268, 279, 317, 335, 343, 354, 402, 430, 433, 490, 529, 589, 592, 595, 644, 721, 753], "ζ = 1/3*": [154, 164, 171, 196, 209, 221, 246, 254, 269, 311, 324, 335, 341, 372, 388, 473, 525, 553, 574, 613, 618, 642, 708, 721], "ζ = 1/2": [129, 129, 134, 235, 241, 241, 244, 255, 281, 287, 295, 298, 328, 332, 385, 482, 579, 583, 621, 639, 640, 645, 646, 665]}, "(0, 0, ζ)": {"ζ = 0": [0, 0, 0, 120, 120, 188, 242, 242, 272, 347, 347, 368, 382, 382, 428, 480, 480, 546, 546, 554, 652, 652, 700, 805], "ζ = 3/8*": [49, 49, 78, 131, 131, 194, 245, 245, 268, 349, 349, 365, 380, 380, 431, 478, 478, 545, 547, 547, 647, 647, 707, 802], "ζ = 3/4*": [96, 96, 143, 152, 152, 215, 254, 254, 258, 348, 348, 354, 383, 383, 438, 470, 470, 522, 555, 555, 635, 635, 724, 792], "ζ = 9/8*": [134, 134, 164, 164, 189, 242, 253, 274, 274, 330, 330, 332, 402, 402, 450, 452, 452, 494, 571, 571, 616, 616, 744, 779], "ζ = 3/2": [158, 158, 158, 158, 219, 219, 296, 296, 302, 302, 302, 302, 427, 427, 427, 427, 469, 469, 593, 593, 593, 593, 763, 763]}}, "density_of_states": {"bin_width_cm-1": 50, "percent_of_modes": [0, 1, 7, 11, 9, 11, 13, 8, 4, 5, 5, 8, 10, 1, 5, 2, 0]}, "mean_frequency_cm-1": 388, "mean_frequency_by_element_cm-1": {"Al": 466, "F": 363}, "debye_temperature_of_the_mean_frequency_K": 745, "widest_gap_cm-1": 0, "zero_point_energy_meV_per_atom": 72.2, "vibrational_free_energy_meV_per_atom": {"50 K": 72, "100 K": 71, "200 K": 65, "298 K": 51, "600 K": -25, "1000 K": -180}, "vibrational_entropy_J_per_K_mol_atoms": {"50 K": 0.5, "100 K": 2.9, "200 K": 9.8, "298 K": 16.4, "600 K": 31.1, "1000 K": 43.1}, "isochoric_heat_capacity_J_per_K_mol_atoms": {"50 K": 1.5, "100 K": 6.2, "200 K": 14.1, "298 K": 18.4, "600 K": 22.9, "1000 K": 24.2}, "isochoric_specific_heat_at_298_K_J_per_g_K": 0.877, "mean_on_site_force_constant_N_per_m": {"Al": 394, "F": 184}, "rms_displacement_along_one_axis_at_298_K_Å": {"Al": 0.062, "F": 0.087}, "rms_displacement_along_one_axis_at_0_K_Å": {"Al": 0.042, "F": 0.057}, "rms_displacement_by_axis_at_298_K_Å": {"Al": {"c": 0.061, "perpendicular to c": 0.063}, "F": {"c": 0.088, "perpendicular to c": 0.086}}}, "measured": ["The measured heat capacity is 18.77 J/(K·mol of atoms), at 298.15 K (quoted by the CRC Handbook of Chemistry and Physics, 2000).", "The measured standard entropy is 16.62 J/(K·mol of atoms), at 298.15 K (quoted by the CRC Handbook of Chemistry and Physics, 2000).", "A measured heat capacity is at constant pressure, and so tends to lie above one at constant volume. It also includes any share of the spins and of the conduction electrons.", "A measured entropy includes any share of the spins and of the conduction electrons, and what expansion adds, which a value at a fixed volume leaves out.", "Measured: heat capacity 75.1 J/(mol K) (298 K).", "Measured: heat capacity 75.08 J/(mol K) (298.15 K, evaluated compilation).", "Measured: standard entropy 66.23 J/(mol K) (298 K).", "Measured: standard entropy 66.4 J/(mol K) (hexagonal, 298 K).", "Measured: standard entropy 66 J/(mol K) (trigonal, 298.15 K)."], "ground_state": {"method": "r²SCAN", "program": "dft", "energy_above_hull_meV_per_atom": 0, "magnetic_order": "none"}, "notes_on_the_results": {"notes": ["The zone's boundary is listed only where a wave doubles the cell. The softest mode there has 65% of its kinetic energy on F and 35% on Al. F moves furthest.", "The spectrum has no gap wider than 6 cm⁻¹."]}, "run_times": {"this_property": ["r²SCAN single point, 24 runs: from 4 s (8 atoms, 128 k-points) to 22 s (16 atoms, 64 k-points) on 4 vCPUs, summing to 4.7 min.", "r²SCAN single point, 26 runs (32 atoms, 32 k-points): 6 to 23 s each on 16 vCPUs, summing to 5.2 min.", "r²SCAN DFPT permittivity and Born charges with their ground state (8 atoms, 5×5×5 k-mesh): 15 s on 4 vCPUs (AMD EPYC).", "phonopy, phonon spectrum and thermal properties from given force constants (8 atoms): 3 s on 4 vCPUs (Intel Xeon).", "phonopy, phonon density of states from given force constants (8 atoms): 2 s on 4 vCPUs (Intel Xeon).", "phonopy, phonon dispersion from given force constants (8 atoms): 2 s on 4 vCPUs (Intel Xeon).", "Together these used 1.7 vCPU-hours."]}}